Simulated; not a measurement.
{"formula": "LiNiScF6", "space_group": "P4_2nm", "property": "Bader charges", "method": {"name": "r²SCAN+U (U = 2.4 eV on Ni), with Bader's analysis of the density", "program": "our DFT code", "known_error": "In our tests on over 100 crystals, our DFT code's and VASP's mean charges of an element differed by 0.01 e in the median, and by about 0.3 e at most, in perchlorates, where our DFT code's match a calculation with all the electrons."}, "notes": ["A Bader charge is not an oxidation state: in a salt it's usually smaller, and in an alloy it also counts how the atoms share the space.", "Our own script averages the atoms' charges, and gives any maximum of the density on a bond between two like atoms of a non-metal or metalloid to those atoms.", "The remaining notes are on the crystal's structure and ground state.", "In our tests on five chlorides and bromides, the gap in r²SCAN with a U was up to 1.5 eV too narrow. We have tested no fluoride, whose gap may be several eV too narrow.", "r²SCAN+U can choose the wrong magnetic order, or give one to a crystal that really has none."], "caution": "The crystal's structure or ground state is in some doubt; see the notes after the results.", "values": {"mean_charges_e": {"Li": 0.92, "Ni": 1.51, "Sc": 2.26, "F": -0.78}, "mean_basin_volumes_Å3": {"Li": 3.0, "Ni": 8.8, "Sc": 8.1, "F": 13.8}}, "structure": {"cell": {"a": 4.715, "c": 9.242}, "sites": [["Li", "2a", 0, 0, 0], ["Ni", "2a", 0, 0, 0.3304], ["Sc", "2a", 0, 0, 0.6654], ["F", "4c", 0.1964, 0.1964, 0.4977], ["F", "4c", 0.1971, 0.1971, 0.1667], ["F", "4c", 0.2001, 0.2001, 0.8289]], "relaxed_in": "r²SCAN+U (U = 2.4 eV on Ni)", "starting_structure": "a calculated one from the Alexandria database"}, "ground_state": {"method": "r²SCAN+U", "program": "our DFT code", "energy_above_hull_meV_per_atom": 9, "magnetic_order": "ferromagnetic", "kind_of_order_is_decided_in_this_method": false}, "notes_on_the_results": {"notes": ["The remaining notes are on the crystal's structure and ground state.", "The magnetic order is undecided, since the lowest states are too close to rank with confidence.", "The gap depends on the order: in r²SCAN+U and on the same k-points, another state, with opposed spins and no net moment, has a gap that is 0.16 eV wider."]}, "run_times": {"this_property": ["Our DFT code, r²SCAN+U single point with Bader charges (18 atoms, 192 k-points, spin-polarised): 1.7 min on 4 vCPUs (Intel Xeon)."]}}